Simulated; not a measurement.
{"material": "amorphous In₄₂Ga₃₂Sn₂₆ oxide", "family": "amorphous oxide semiconductors", "design": {"base": "In", "second": "Sn", "second_percent": 26, "third": "Ga", "third_percent": 32, "fourth": null, "fourth_percent": 0}, "nominal_atomic_percent": {"Ga": 12.17, "In": 15.97, "O": 61.98, "Sn": 9.89}, "method": "One cell of this glass, which learned potentials quenched from the melt and DFT then relaxed. One cell's values scatter about the glass's. Springs kept the hot anions from pairing. So fast a quench leaves more disorder than a real glass has, and the composition may really crystallise or unmix. VASP then calculated the cells in r²SCAN+rVV10 at one k-point, without spin. A cell counts as relaxed if no force is over 0.15 eV/Å. A learned potential proposes how the ions follow a strain or a field, and directions in which it slides are pinned. That can leave one cell's modulus a fifth too high. The moduli are Voigt's averages, an upper bound. Neighbours are counted within 1.32 times the cation's usual distance to its three nearest anions, and their means are over the cations. The mean bond length averages each kind of bond's median. The formation energy is from the elements' crystals and molecules, whose runs had their own cutoff and k-meshes, with no correction. The electrons' responses are plain r²SCAN's. ε∞ is from our DFT code, by perturbation theory on a 3×3×3 mesh, with the cells as VASP had relaxed them. The ions' part of κ is VASP's, with Born charges from a finite field at one k-point. The spectrum is VASP's, of independent electrons on a 3×3×3 mesh, with the empty bands raised by HSE06's shift. Tauc's line is fitted where α is 30,000 to 200,000 per cm, and no gap is given where it ends well below the cells' lowest transitions. The index is at 633 nm, from our DFT code's ε∞, with that spectrum's dispersion.", "check_against_measurements": {"summary": "Against measurements on dense films and bulk glasses of oxides and oxynitrides, this method's mean error, and its root-mean-square error in a change, were: density 1% low and 5% (45 cases); Young's modulus 18% low and 21% (29 cases); index 1% high and 3% (34 cases); dielectric constant κ 3% low and 37% (76 cases); Tauc gap 13% low and 23% (31 cases, and 1 with no value). Over amorphous materials of all sorts, they were 1% high and 2% for 50 bond lengths, and 1% high and 13% for 53 coordination numbers. No formation energy or thermal conductivity was compared. Those cases had ε∞ from VASP's finite field at one k-point, so the index and κ with our DFT code's ε∞ haven't been compared with measurements.", "properties": {"density": {"bar": "met", "least_change_taken_as_resolved": "12%"}, "Young's modulus": {"bar": "missed, with an error in a change of 21% (23% among films), against a bar of 11% and 64% for predicting no change", "least_change_taken_as_resolved": "26%"}, "refractive index": {"bar": "missed, with an error in a change of 4.1% among films, against a bar of 3.5% and 19% for predicting no change", "least_change_taken_as_resolved": "7%"}, "dielectric constant κ": {"bar": "missed, with an error in a change of 37% (45% among films), against a bar of 15% and 90% for predicting no change", "least_change_taken_as_resolved": "57%"}, "mean bond length": {"bar": "missed, with an error in a change of 2.7% among films, against a bar of 2% and 22% for predicting no change", "least_change_taken_as_resolved": "4%"}, "mean coordination number": {"bar": "missed, with an error in a change of 13% (15% among films), against a bar of 10% and 69% for predicting no change", "least_change_taken_as_resolved": "17%"}}}, "atoms_in_the_cell": {"Ga": 12, "In": 16, "O": 62, "Sn": 10}, "density_g_per_cm3": 6.196, "youngs_modulus_gpa": 104.364, "mean_coordination": 5.184, "mean_bond_length_angstrom": 2.041, "formation_energy_ev_per_atom": -1.816, "static_dielectric_constant": 14.656, "refractive_index": 2.084, "bulk_modulus_gpa": 87.186, "shear_modulus_gpa": 40.125, "electronic_dielectric_constant": 4.127, "hse06_gap_between_levels_at_gamma_ev": 2.317, "failures": [], "structure_from_the_learned_potential": {"cubic_cell_side_angstrom": 10.925, "positions_angstrom": {"Ga": [[3.881, 9.287, 3.184], [2.663, 6.117, 3.459], [0.446, 7.708, 9.995], [1.384, 3.056, 10.568], [4.975, 6.727, 1.186], [9.151, 9.679, 8.752], [8.229, 6.61, 9.13], [3.397, 9.281, 10.803], [9.184, 7.938, 1.361], [9.698, 1.793, 8.11], [2.076, 5.689, 0.386], [4.211, 1.419, 2.558]], "In": [[9.972, 5.675, 2.96], [7.67, 10.469, 5.798], [1.01, 8.472, 2.245], [3.812, 1.595, 9.988], [4.382, 10.424, 7.472], [5.838, 7.399, 6.673], [6.93, 10.204, 2.591], [9.239, 1.854, 2.938], [9.052, 4.219, 0.212], [9.929, 7.431, 6.793], [7.948, 4.965, 5.986], [1.586, 3.357, 3.416], [0.085, 4.73, 8.083], [5.642, 3.771, 1.44], [0.291, 10.908, 0.673], [2.924, 6.4, 7.697]], "O": [[5.041, 7.905, 2.852], [7.444, 2.855, 0.968], [6.673, 10.694, 0.585], [5.946, 5.81, 5.155], [1.033, 7.221, 6.447], [1.697, 9.484, 10.129], [0.802, 6.982, 0.778], [6.165, 5.691, 2.186], [8.915, 9.305, 6.926], [10.235, 9.036, 0.285], [0.015, 4.161, 10.12], [10.835, 8.732, 8.48], [2.875, 9.449, 1.614], [3.24, 6.344, 1.687], [5.838, 0.501, 6.436], [0.309, 2.641, 7.633], [7.786, 6.763, 7.32], [5.712, 2.407, 9.14], [3.079, 10.144, 4.69], [10.415, 0.247, 8.909], [2.768, 0.849, 7.987], [4.62, 1.991, 0.872], [8.82, 2.551, 9.568], [8.041, 8.338, 9.791], [2.768, 3.245, 9.238], [3.343, 4.626, 4.196], [7.533, 8.316, 2.103], [1.633, 1.259, 10.731], [5.177, 2.845, 3.263], [9.78, 3.7, 2.191], [4.451, 10.5, 9.788], [9.928, 5.306, 6.416], [2.331, 7.884, 3.789], [8.368, 1.4, 6.892], [2.284, 2.142, 5.337], [4.802, 5.006, 10.88], [9.337, 0.844, 1.065], [1.992, 3.989, 1.103], [4.95, 5.999, 8.121], [1.997, 6.499, 9.566], [10.145, 7.811, 2.982], [5.802, 9.003, 8.015], [8.068, 0.38, 3.879], [2.765, 9.128, 7.653], [7.138, 4.073, 7.735], [0.991, 5.316, 3.49], [1.939, 4.705, 7.084], [4.928, 8.131, 10.838], [9.088, 6.137, 1.072], [10.069, 6.468, 9.017], [3.799, 7.408, 6.047], [4.528, 3.145, 6.698], [6.712, 8.626, 5.001], [0.016, 1.988, 4.069], [6.916, 3.212, 5.283], [0.524, 10.449, 2.785], [7.436, 5.297, 10.084], [8.382, 6.062, 4.229], [7.675, 10.84, 9.177], [0.859, 10.289, 6.071], [2.429, 1.513, 2.835], [5.015, 10.769, 3.009]], "Sn": [[2.426, 2.779, 7.204], [7.798, 1.275, 10.707], [1.218, 10.325, 8.219], [1.405, 0.536, 4.389], [5.054, 3.971, 4.914], [6.513, 2.275, 7.118], [2.183, 8.621, 5.719], [6.31, 9.414, 9.926], [6.758, 7.068, 3.616], [5.785, 4.548, 9.171]]}}, "structure_relaxed_by_dft": {"cubic_cell_side_angstrom": 10.916, "positions_angstrom": {"Ga": [[3.879, 9.263, 3.201], [2.693, 6.135, 3.463], [0.436, 7.714, 9.98], [1.419, 3.052, 10.545], [4.968, 6.694, 1.172], [9.149, 9.659, 8.788], [8.204, 6.586, 9.125], [3.387, 9.254, 10.803], [9.134, 7.948, 1.3], [9.712, 1.796, 8.127], [2.03, 5.689, 0.397], [4.204, 1.39, 2.563]], "In": [[9.972, 5.705, 2.932], [7.687, 10.451, 5.789], [0.991, 8.489, 2.262], [3.828, 1.562, 9.98], [4.365, 10.401, 7.413], [5.835, 7.382, 6.659], [6.947, 10.203, 2.582], [9.228, 1.878, 2.935], [9.058, 4.213, 0.206], [9.901, 7.424, 6.783], [7.951, 4.945, 5.968], [1.577, 3.379, 3.364], [0.104, 4.744, 8.074], [5.634, 3.76, 1.454], [0.265, 0.001, 0.656], [2.925, 6.416, 7.697]], "O": [[4.996, 7.838, 2.89], [7.442, 2.863, 0.988], [6.649, 10.687, 0.582], [5.945, 5.787, 5.151], [1.012, 7.21, 6.417], [1.683, 9.473, 10.124], [0.773, 7.005, 0.787], [6.167, 5.669, 2.186], [8.905, 9.3, 6.943], [10.17, 9.065, 0.217], [0.048, 4.176, 10.115], [10.834, 8.722, 8.445], [2.871, 9.45, 1.626], [3.219, 6.359, 1.671], [5.854, 0.49, 6.428], [0.349, 2.634, 7.66], [7.779, 6.746, 7.306], [5.76, 2.362, 9.161], [3.088, 10.15, 4.719], [10.419, 0.249, 8.944], [2.77, 0.838, 7.978], [4.62, 1.98, 0.876], [8.828, 2.561, 9.577], [8.004, 8.315, 9.8], [2.822, 3.241, 9.231], [3.35, 4.616, 4.18], [7.479, 8.299, 2.071], [1.647, 1.25, 10.718], [5.171, 2.821, 3.274], [9.806, 3.713, 2.179], [4.441, 10.466, 9.765], [9.921, 5.289, 6.417], [2.311, 7.902, 3.793], [8.393, 1.397, 6.891], [2.308, 2.139, 5.341], [4.787, 4.991, 10.874], [9.302, 0.855, 1.06], [1.991, 3.978, 1.121], [4.941, 5.988, 8.117], [1.983, 6.5, 9.562], [10.089, 7.849, 2.948], [5.788, 8.992, 7.99], [8.078, 0.386, 3.878], [2.754, 9.1, 7.653], [7.128, 4.066, 7.725], [1.0, 5.352, 3.469], [1.961, 4.709, 7.084], [4.931, 8.115, 10.831], [9.073, 6.135, 1.043], [10.052, 6.466, 9.017], [3.793, 7.403, 6.023], [4.542, 3.131, 6.711], [6.722, 8.614, 4.991], [0.014, 2.02, 4.074], [6.924, 3.188, 5.274], [0.506, 10.466, 2.787], [7.412, 5.265, 10.079], [8.384, 6.057, 4.219], [7.665, 10.832, 9.168], [0.853, 10.298, 6.076], [2.419, 1.513, 2.832], [5.027, 10.739, 3.022]], "Sn": [[2.445, 2.78, 7.201], [7.751, 1.294, 10.693], [1.219, 10.322, 8.219], [1.397, 0.56, 4.396], [5.053, 3.948, 4.917], [6.536, 2.256, 7.115], [2.166, 8.619, 5.718], [6.288, 9.411, 9.905], [6.752, 7.054, 3.607], [5.762, 4.521, 9.163]]}}, "run_times": ["r²SCAN response to a field in our DFT code, 4 runs (100 atoms): 27 to 42 s each on one H100."]}